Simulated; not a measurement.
{"formula": "Zn2V2O7", "space_group": "C2/c", "property": "surface energy and band edges", "of": {"face": "(1 1 1)", "termination": "O, with O at 0.42 Å, O at 1.28 Å and ZnV2O at 1.72 Å beneath it as cut"}, "method": {"name": "r²SCAN on a slab, with HSE06 for the band edges that are marked so", "program": "dft", "known_error": "In our tests on ten faces, ionisation energies were on average 0.4 eV off in HSE06 and 0.8 in r²SCAN, and up to 1.1 and 1.7 too low (MgO), and seven faces' affinities 0.3 and 0.4 eV off on average, and up to 0.9 and 1.2; the surface energy is untested."}, "notes": ["The band edges are the crystal's own, and leave out the face's states in the gap.", "The cut isn't flat, but goes round some atoms.", "The cut breaks 11.5 Zn–O (1.94 to 2.08 Å) bonds per nm², for the two new faces together.", "The slab is bare and stoichiometric. A learned potential (PET-OMat) chose its cut and starting positions, from which r²SCAN relaxed it, with its middle held. A reconstruction may have been missed.", "The remaining notes are on the crystal's structure and ground state.", "In our tests on thirteen oxides of pentavalent V, the gap in r²SCAN was from 13% narrower than the measured one to 30% wider, and more often wider."], "structure": {"cell": {"a": 7.466, "b": 8.264, "c": 10.099, "beta": 111.62}, "sites": [["Zn", "8f", 0.1774, 0.0744, 0.4792], ["V", "8f", 0.2439, 0.2546, 0.7937], ["O", "4e", 0, 0.6887, 0.25], ["O", "8f", 0.1108, 0.0962, 0.1048], ["O", "8f", 0.2151, 0.2704, 0.3617], ["O", "8f", 0.2162, 0.4167, 0.1143]], "relaxed_in": "r²SCAN", "starting_structure": "a calculated one from the Materials Project", "slab": {"atoms": 110, "thickness_A": 20.8, "surface_cell": {"a": 5.57, "b": 12.68, "gamma": 98.8}}}, "values": {"surface_energy_J_per_m2": 0.71, "ionisation_energy_eV": 8.37, "electron_affinity_eV": 5.57, "ionisation_energy_hse06_eV": 9.19, "electron_affinity_hse06_eV": 5.16, "gap_at_face_eV": 2.62, "filled_surface_states_above_valence_top_eV": 0.18, "tensile_surface_stress_averaged_over_directions_N_per_m": 0.5, "outer_atoms_move_out_from_slab_middle_A": {"O": -0.18}}, "ground_state": {"method": "r²SCAN", "program": "dft", "energy_above_hull_meV_per_atom": 0, "magnetic_order": "none"}, "run_times": {"this_property": ["The learned potential PET-OMat, first guess at the structure, which DFT may not use (22 atoms): 11 s on 4 vCPUs (AMD EPYC).", "The learned potential PET-OMat, screening and relaxations of candidate slabs, 4 runs: from 2.1 min (at most 128 atoms, 1 face) to 11 min (at most 128 atoms, 13 faces) on 16 vCPUs, summing to 22 min.", "r²SCAN relaxation in a fixed cell, 6 runs (cell with vacuum): from 95 s (44 atoms, 9 k-points, 7 steps) to 7.4 min (110 atoms, 6 k-points, 8 steps) on 16 vCPUs, summing to 25 min.", "r²SCAN single point, 9 runs (cell with vacuum): from 12 s (44 atoms, 9 k-points) to 2.4 min (110 atoms, 8 k-points) on 16 vCPUs, summing to 6.4 min.", "r²SCAN single point, 3 runs (22 atoms): from 12 s (48 k-points) to 16 s (40 k-points) on 4 vCPUs (AMD EPYC), summing to 41 s.", "r²SCAN single point with band energies, 3 runs (cell with vacuum): from 2.5 min (66 atoms, 16 k-points, bands at 38 k-points) to 8.6 min (110 atoms, 8 k-points, bands at 22 k-points) on 16 vCPUs (Intel Xeon), summing to 14 min.", "r²SCAN single point with band energies, 2 runs (22 atoms, 30 k-points, bands at 1 k-point): 9 s each on 4 vCPUs (AMD EPYC).", "HSE06 single point with band energies (22 atoms, 30 k-points, bands at 2 k-points): 52 s on 16 vCPUs (AMD EPYC).", "HSE06 single point, 3 runs (cell with vacuum): from 6.0 min (44 atoms, 9 k-points) to 24 min (66 atoms, 3 k-points) on 16 vCPUs (AMD EPYC), summing to 37 min.", "Together these used 28 vCPU-hours.", "These runs were for 3 cuts of its faces together."]}}